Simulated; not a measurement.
{"material": "amorphous SiO₂/largely crystalline HfO₂ with an oxide layer of 50% Tb and 50% Tm", "family": "dipole layers between amorphous silica and largely crystalline hafnia", "design": {"dopant": "Tb", "codopant": "Tm", "share": 50}, "added_cations_1e14_per_cm2": {"Tb": 3.63, "Tm": 3.63}, "method": "Learned potentials made this structure. NEP89 quenched the two films, and PET-MAD relaxed them, and then, with every mass set to 25 u, melted the middle of the stack at 5000 K, held it at 3200 K for 4.5 ps, cooled it to 1400 K in 9 ps and then to 100 K, and relaxed it. r²SCAN in our DFT code at 500 eV (PAW, Γ point, dipole correction) then relaxed it for up to 12 steps, towards 0.12 eV/Å. Atoms tagged 0 stayed where the potentials put them, and those tagged 2 moved as one body. The undoped stacks' and crystalline oxides' values were calculated beforehand in our DFT code, with the same PAW files. A threshold shift is the vacuum step of a blank, which is the same stack with a layer of HfO₂, less this stack's. The learned potential is poor for open 4f shells, so it melted Y in place of Tb, and only the DFT relaxation tells the two apart. There Tb is trivalent, with its 4f electrons held in the core, so their levels are left out of the gap. The learned potential is poor for open 4f shells, so it melted Lu in place of Tm, and only the DFT relaxation tells the two apart. There Tm is trivalent, with its 4f electrons held in the core, so their levels are left out of the gap.", "check_against_measurements": "This method missed its check: for six elements, differences between mean shifts were 0.32 V off, where 0.25 was allowed and predicting no change gives 0.44. That supports a large change's direction, and not its size. The other quantities are unchecked. No measured shift was compared for Tb. No measured shift was compared for Tm.", "limits": "There is no silicon channel, gate metal or fixed charge, and the layer was put at the interface by hand. The potentials have no explicit long-range electrostatics. PET-MAD's energies favour large dipoles more than r²SCAN's do, so it probably exaggerates differences between layers. The slab's free faces can set its gap. The melt's height is fixed by an assumed volume for each oxide, which the added thickness mostly repeats.", "note": "This is one small glass. Its step scatters from glass to glass by 0.6 to 1.2 V, depending on the layer, so only the mean of many is a prediction. A state's shares are as our DFT code divides it among the atoms, and another division would give other shares.", "caution": "Some of these results are doubtful; see the notes after them.", "zero_of_the_shifts": "The blank only adds HfO₂ to HfO₂, which should shift nothing, yet its vacuum step lies 0.26 ± 0.05 V from that of the stack with no layer, for an unknown cause. So the zero of these shifts is unsure by about that much, and those from the blank were mostly more negative than the measured ones.", "threshold_shift_of_all_cells_V": {"mean": -0.295, "standard_error": 0.077, "cells": 128, "mean_from_the_stack_with_no_layer": -0.03}, "r2SCAN": {"vacuum_step_hafnia_less_silica_eV": -1.254, "slab_gap_eV": 4.242, "highest_filled_state_shares": {"O": 0.94, "Si": 0.0, "Hf": 0.06, "Tb": 0.0, "Tm": 0.0}, "lowest_empty_state_shares": {"O": 0.53, "Si": 0.03, "Hf": 0.27, "Tb": 0.11, "Tm": 0.06}, "threshold_shift_V": -0.316, "largest_force_left_eV_per_angstrom": 0.098, "dopants": {"Tb": {"effective_coordination_number": 5.28, "oxygen_bond_angstrom": 2.288, "share_of_its_oxygens_on_Si": 0.72, "share_of_its_oxygens_on_Hf": 0.5}, "Tm": {"effective_coordination_number": 5.46, "oxygen_bond_angstrom": 2.223, "share_of_its_oxygens_on_Si": 0.41, "share_of_its_oxygens_on_Hf": 0.68}}, "Si_O_Si_bridges": 39, "oxygens_on_one_Si": 18, "O_O_bonds": 0}, "structure_from_the_learned_potentials": {"cell_angstrom": [10.5, 10.5, 29.0], "elements": "O Si Si O O Si Si O O Si O O O O O O Si Si O O O O O Si O O O O O Si O O Si Si Si O O O O O Si O Si O O Si O Si O O O O O O Si Si Si O Si O Si O O O O O Si Si Si O O O O O O O Hf O O Hf Hf O Hf O Hf O O Hf O O O Hf O O Hf O Hf O O Hf O O O O Hf O O O Hf Hf O O O Hf O Hf O Hf O O O Hf O Hf O Hf O O O Hf O O Hf O O Hf O Hf O O O Hf O O O Tb O Tb Tb O O O O O O O Tm Tm O Tm Tb Tm O O", "tags": "01110110100100100000110011110000010110001101001101000110001101001101100012212112121121211212222111121122221221122221211121122112121112212211212211111111111111111111", "positions_angstrom": [[3.617, 1.126, 7.498], [1.514, 1.336, 10.915], [10.373, 2.082, 13.365], [8.417, 1.483, 10.441], [2.63, 7.328, 5.671], [3.716, 3.981, 15.427], [3.736, 10.029, 12.116], [6.095, 4.151, 5.908], [7.322, 8.634, 12.74], [1.507, 3.139, 6.294], [9.418, 0.23, 6.125], [1.801, 7.995, 10.125], [2.141, 4.634, 6.055], [0.182, 6.115, 6.117], [6.281, 2.972, 10.236], [10.441, 2.784, 5.961], [6.279, 2.517, 6.098], [1.749, 6.162, 6.447], [7.219, 9.412, 6.976], [8.988, 1.961, 8.048], [6.34, 8.368, 17.174], [9.196, 0.942, 13.121], [2.459, 2.173, 5.397], [8.832, 9.543, 7.077], [7.26, 6.102, 13.198], [4.169, 8.967, 10.923], [2.309, 4.196, 14.658], [4.956, 0.562, 12.313], [9.32, 8.074, 6.681], [2.61, 7.685, 8.766], [4.846, 8.746, 6.438], [6.202, 2.205, 7.697], [6.778, 5.261, 6.898], [7.173, 7.18, 11.959], [9.443, 6.507, 7.053], [0.396, 0.909, 9.852], [9.928, 3.488, 14.083], [1.699, 2.822, 7.889], [9.465, 6.393, 8.684], [7.808, 2.2, 5.646], [1.04, 7.314, 11.417], [5.725, 6.961, 11.246], [3.26, 8.761, 6.214], [0.239, 5.955, 10.938], [5.09, 1.649, 5.382], [9.194, 1.832, 6.423], [2.765, 1.889, 10.063], [5.347, 8.927, 16.021], [9.324, 9.931, 8.576], [8.72, 4.24, 10.414], [3.969, 6.852, 9.08], [2.619, 8.9, 7.692], [6.53, 4.688, 8.398], [10.467, 8.406, 11.925], [7.784, 2.963, 10.86], [3.077, 2.262, 8.525], [6.088, 8.315, 7.344], [6.265, 6.781, 6.854], [9.307, 5.79, 10.193], [2.207, 0.123, 11.762], [3.602, 1.123, 5.867], [7.461, 2.853, 12.45], [8.343, 5.433, 6.554], [1.749, 6.509, 8.054], [8.24, 6.84, 10.875], [3.375, 9.504, 13.639], [5.746, 3.326, 8.775], [9.396, 0.928, 9.241], [4.947, 7.779, 10.087], [5.972, 8.356, 8.977], [3.092, 10.142, 5.364], [4.138, 3.494, 8.625], [9.798, 0.255, 17.411], [0.425, 7.721, 21.612], [0.474, 9.473, 23.567], [1.728, 9.703, 19.985], [1.84, 9.471, 22.092], [3.946, 9.604, 16.513], [4.521, 9.87, 19.319], [7.088, 2.464, 22.111], [0.169, 4.016, 19.471], [5.677, 0.719, 21.622], [0.431, 4.781, 15.441], [6.833, 2.493, 20.079], [9.68, 4.215, 23.203], [5.226, 3.697, 14.806], [8.532, 9.468, 23.633], [8.114, 5.477, 17.713], [9.654, 9.332, 19.747], [8.2, 4.214, 21.824], [1.35, 8.982, 15.225], [7.088, 5.965, 22.11], [3.275, 9.469, 23.627], [8.534, 5.968, 23.632], [1.839, 2.47, 22.09], [6.998, 9.496, 20.022], [2.869, 9.327, 18.438], [9.718, 2.33, 19.39], [6.643, 5.898, 19.55], [7.092, 9.466, 22.106], [0.836, 1.154, 14.324], [3.79, 7.464, 18.502], [5.718, 2.464, 23.583], [5.673, 4.214, 21.624], [1.838, 5.971, 22.092], [2.954, 7.721, 21.808], [2.074, 7.001, 12.643], [8.203, 7.716, 21.819], [9.678, 7.717, 23.202], [5.679, 4.077, 19.495], [9.382, 5.583, 19.491], [5.674, 7.71, 21.624], [8.533, 2.464, 23.636], [9.68, 0.718, 23.201], [5.719, 5.963, 23.583], [0.006, 7.843, 16.287], [0.423, 4.22, 21.611], [6.045, 0.672, 19.543], [1.171, 7.984, 18.054], [4.777, 2.152, 18.614], [0.476, 2.47, 23.568], [2.84, 2.598, 18.31], [2.066, 0.697, 17.757], [4.421, 4.218, 23.205], [5.718, 9.467, 23.574], [8.185, 0.214, 16.34], [1.611, 6.399, 16.168], [2.957, 0.719, 21.806], [3.765, 4.462, 19.055], [4.422, 7.717, 23.205], [7.41, 5.733, 15.872], [3.552, 2.451, 16.2], [0.092, 0.495, 19.318], [2.953, 4.223, 21.809], [0.474, 5.968, 23.569], [2.64, 5.91, 18.02], [0.428, 0.724, 21.611], [4.423, 0.717, 23.203], [6.828, 0.736, 17.662], [1.748, 2.485, 19.951], [8.205, 0.717, 21.816], [10.317, 7.493, 19.539], [3.276, 2.47, 23.619], [3.276, 5.971, 23.624], [0.751, 2.31, 11.994], [7.426, 4.144, 14.226], [5.062, 7.689, 14.992], [10.45, 9.651, 13.516], [6.921, 0.528, 13.116], [3.876, 5.137, 16.534], [9.628, 4.448, 16.942], [6.352, 9.953, 15.162], [9.022, 9.071, 15.25], [6.712, 3.936, 17.75], [9.941, 6.448, 14.928], [1.49, 4.048, 17.762], [2.917, 7.526, 14.431], [5.856, 2.392, 16.626], [7.529, 1.856, 15.285], [7.368, 7.544, 14.823], [2.536, 0.445, 15.391], [5.784, 7.922, 19.286], [9.115, 7.354, 17.701], [1.466, 5.963, 19.814]]}, "structure_after_r2SCAN": {"cell_angstrom": [10.5, 10.5, 29.0], "elements": "O Si Si O O Si Si O O Si O O O O O O Si Si O O O O O Si O O O O O Si O O Si Si Si O O O O O Si O Si O O Si O Si O O O O O O Si Si Si O Si O Si O O O O O Si Si Si O O O O O O O Hf O O Hf Hf O Hf O Hf O O Hf O O O Hf O O Hf O Hf O O Hf O O O O Hf O O O Hf Hf O O O Hf O Hf O Hf O O O Hf O Hf O Hf O O O Hf O O Hf O O Hf O Hf O O O Hf O O O Tb O Tb Tb O O O O O O O Tm Tm O Tm Tb Tm O O", "tags": "01110110100100100000110011110000010110001101001101000110001101001101100012212112121121211212222111121122221221122221211121122112121112212211212211111111111111111111", "positions_angstrom": [[3.617, 1.126, 7.498], [1.566, 1.272, 10.899], [10.549, 1.9, 13.388], [8.4, 1.365, 10.409], [2.63, 7.328, 5.671], [3.991, 3.688, 15.252], [3.808, 9.95, 12.07], [6.095, 4.151, 5.908], [7.402, 8.464, 12.67], [1.507, 3.139, 6.294], [9.418, 0.23, 6.125], [1.796, 7.954, 10.123], [2.141, 4.634, 6.055], [0.182, 6.115, 6.117], [6.3, 2.946, 10.227], [10.441, 2.784, 5.961], [6.279, 2.517, 6.098], [1.749, 6.162, 6.447], [7.219, 9.412, 6.976], [8.988, 1.961, 8.048], [6.604, 8.097, 16.959], [9.434, 0.712, 13.116], [2.459, 2.173, 5.397], [8.832, 9.543, 7.077], [7.338, 5.916, 13.137], [4.21, 8.916, 10.868], [2.546, 3.869, 14.539], [5.029, 0.462, 12.32], [9.32, 8.074, 6.681], [2.61, 7.685, 8.766], [4.846, 8.746, 6.438], [6.202, 2.205, 7.697], [6.778, 5.261, 6.898], [7.2, 7.018, 11.931], [9.443, 6.507, 7.053], [0.421, 0.894, 9.833], [10.076, 3.263, 14.152], [1.699, 2.822, 7.889], [9.465, 6.393, 8.684], [7.808, 2.2, 5.646], [1.093, 7.118, 11.355], [5.738, 6.858, 11.206], [3.26, 8.761, 6.214], [0.31, 5.765, 10.827], [5.09, 1.649, 5.382], [9.194, 1.832, 6.423], [2.809, 1.84, 10.049], [5.594, 8.733, 15.857], [9.324, 9.931, 8.576], [8.778, 4.112, 10.323], [3.969, 6.852, 9.08], [2.619, 8.9, 7.692], [6.53, 4.688, 8.398], [10.466, 8.11, 11.911], [7.816, 2.87, 10.814], [3.077, 2.262, 8.525], [6.088, 8.315, 7.344], [6.265, 6.781, 6.854], [9.342, 5.67, 10.142], [2.258, 0.034, 11.719], [3.602, 1.123, 5.867], [7.608, 2.689, 12.396], [8.343, 5.433, 6.554], [1.749, 6.509, 8.054], [8.273, 6.657, 10.814], [3.443, 9.314, 13.529], [5.746, 3.326, 8.775], [9.424, 0.912, 9.226], [4.982, 7.716, 10.078], [5.972, 8.356, 8.977], [3.092, 10.142, 5.364], [4.138, 3.494, 8.625], [10.098, 0.166, 17.222], [0.708, 7.408, 21.401], [0.756, 9.159, 23.356], [2.006, 9.376, 19.806], [2.122, 9.157, 21.881], [4.213, 9.384, 16.39], [4.797, 9.543, 19.145], [7.371, 2.15, 21.9], [0.374, 3.777, 19.192], [5.96, 0.405, 21.411], [0.744, 4.407, 15.496], [7.106, 2.172, 19.872], [9.963, 3.901, 22.992], [5.491, 3.384, 14.642], [8.815, 9.155, 23.421], [8.338, 5.234, 17.672], [9.949, 9.11, 19.512], [8.482, 3.9, 21.613], [1.578, 8.708, 15.142], [7.371, 5.651, 21.899], [3.558, 9.155, 23.416], [8.817, 5.654, 23.421], [2.122, 2.156, 21.878], [7.285, 9.176, 19.814], [3.134, 9.026, 18.261], [9.968, 2.069, 19.294], [6.894, 5.578, 19.354], [7.374, 9.152, 21.895], [1.075, 1.049, 14.327], [4.078, 7.169, 18.276], [6.001, 2.15, 23.372], [5.956, 3.9, 21.413], [2.121, 5.657, 21.881], [3.237, 7.407, 21.597], [2.18, 6.807, 12.523], [8.486, 7.402, 21.608], [9.961, 7.403, 22.991], [5.941, 3.728, 19.294], [9.612, 5.373, 19.455], [5.957, 7.396, 21.413], [8.816, 2.15, 23.425], [9.963, 0.404, 22.99], [6.002, 5.649, 23.372], [0.259, 7.506, 16.145], [0.706, 3.906, 21.4], [6.334, 0.346, 19.342], [1.449, 7.689, 17.871], [5.044, 1.824, 18.446], [0.758, 2.156, 23.357], [3.116, 2.312, 18.13], [2.33, 0.404, 17.614], [4.704, 3.904, 22.994], [6.001, 9.153, 23.362], [8.516, 0.021, 16.153], [1.91, 6.107, 16.008], [3.24, 0.405, 21.595], [4.026, 4.139, 18.844], [4.704, 7.403, 22.994], [7.688, 5.51, 15.826], [3.835, 2.171, 16.053], [0.403, 0.285, 19.139], [3.236, 3.909, 21.597], [0.757, 5.654, 23.358], [2.941, 5.623, 17.824], [0.71, 0.41, 21.399], [4.706, 0.403, 22.992], [7.146, 0.435, 17.488], [1.984, 2.188, 19.724], [8.488, 0.403, 21.605], [10.588, 7.26, 19.367], [3.559, 2.156, 23.408], [3.559, 5.658, 23.413], [0.847, 2.235, 11.996], [7.69, 3.947, 14.19], [5.281, 7.522, 14.812], [10.752, 9.439, 13.428], [7.098, 0.332, 12.984], [4.176, 4.868, 16.329], [9.932, 4.154, 17.129], [6.567, 9.799, 15.032], [9.294, 8.79, 15.147], [6.97, 3.631, 17.559], [10.185, 6.031, 14.925], [1.793, 3.728, 17.441], [3.136, 7.276, 14.29], [6.109, 2.058, 16.446], [7.806, 1.645, 15.144], [7.6, 7.322, 14.771], [2.774, 0.229, 15.296], [6.041, 7.628, 19.093], [9.371, 7.09, 17.578], [1.735, 5.619, 19.564]]}, "notes_on_the_results": {"known_limit": "Where our DFT code holds a lanthanide's 4f shell in the core, it uses pslibrary's PAW files with an added f projector. That projector was set by agreement with VASP, so a repeat in VASP isn't wholly independent. "}, "run_times": ["melt and quench of 2 cells with the learned potential PET-MAD, 64 runs (164 atoms): 1,967 to 5,433 s each on 4 vCPUs (AMD EPYC, Intel Xeon).", "r²SCAN relaxation in our DFT code, 128 runs (164 atoms): 155 to 978 s each on 16 vCPUs (AMD EPYC, Intel Xeon).", "HSE06 single point in our DFT code, 4 runs (164 atoms): 608 to 1,750 s each on 16 vCPUs (AMD EPYC, Intel Xeon)."]}